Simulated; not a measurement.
{"formula": "Ag3Bi3ZrSe8", "space_group": "R-3m", "property": "band gap under pressure", "method": {"name": "r²SCAN+rVV10, from cells of slightly less and more volume with the shape and atoms relaxed, at 0 K", "program": "dft", "known_error": "In our tests of r²SCAN on nine mostly stiff crystals without moments, the gap's dE/d ln V was on average 1.0 eV from the measured one and its dE/dP 7 meV per GPa, though a soft crystal's error per GPa can be many times that."}, "notes": ["The slopes leave out spin–orbit coupling, which can change them.", "The remaining notes are on the crystal's structure and ground state.", "r²SCAN+rVV10 puts Cu's and Ag's filled d levels too high, so such a compound's gap is typically 0.6 to 1.1 eV too narrow, and can close.", "With spin–orbit coupling a gap in r²SCAN+rVV10 is usually too narrow, so it needn't be nearer the real one than the gap without."], "structure": {"cell": {"a": 8.234, "c": 19.555}, "sites": [["Ag", "9d", 0.5, 0, 0.5], ["Bi", "9e", 0.5, 0, 0], ["Zr", "3a", 0, 0, 0], ["Se", "6c", 0, 0, 0.2441], ["Se", "18h", 0.156, 0.844, 0.0812]], "relaxed_in": "r²SCAN+rVV10", "starting_structure": "a calculated one from the Alexandria database"}, "values": {"gap_slope_with_pressure_meV_per_GPa": -27.4, "gap_slope_with_log_volume_eV": 1.52, "least_direct_gap_slope_with_log_volume_eV": 3.01, "hydrostatic_bulk_modulus_GPa": 55.5}, "ground_state": {"method": "r²SCAN+rVV10", "program": "dft", "energy_above_hull_meV_per_atom": 25, "band_gap_eV": 0.67, "band_gap_with_spin_orbit_eV": 0.37, "magnetic_order": "none"}, "notes_on_the_results": {"notes": ["With 2% less and more volume (steps of 0.02 in ln V), and the shape and atoms relaxed, the pressure changes by +1.17 and −1.05 GPa, which is a bulk modulus of 55.5 GPa. Each 1% of volume changes a by 0.23% and c by 0.54%.", "The r²SCAN+rVV10 gap changes by −31 meV when squeezed and by +30 meV when stretched, so dE/d ln V is 1.52 eV and dE/dP is −27.4 meV per GPa.", "The least direct gap changes by −62 meV when squeezed and by +59 meV when stretched, so its dE/d ln V is 3.01 eV and its dE/dP is −54.3 meV per GPa."]}, "run_times": {"this_property": ["r²SCAN+rVV10 relaxation in a fixed cell, 5 runs (15 atoms, 5×5×5 k-mesh): from 15 s (2 steps) to 21 s (4 steps) on 16 vCPUs, summing to 87 s.", "r²SCAN+rVV10 single point with band energies (15 atoms, 4×4×4 k-mesh, bands at 15 k-points): 18 s on 4 vCPUs (AMD EPYC).", "r²SCAN+rVV10 single point with band energies, 2 runs (15 atoms, 4×4×4 k-mesh, bands at 15 k-points): 9 s each on 16 vCPUs (AMD EPYC).", "Together these used 29 vCPU-minutes."]}}